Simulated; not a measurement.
{"formula": "YPtZn3", "space_group": "P2_1/m", "property": "plasma frequency and Fermi velocity", "method": {"name": "r²SCAN", "program": "The DFT code and BoltzTraP2 26.3.1", "known_error": "In our tests on 28 metals, its plasma frequencies missed the measured ones by 13% in the median and were mostly too high, most of all in the magnets Fe and FeSn, at 1.7 and 2.6 times the measured."}, "notes": ["BoltzTraP2 interpolated the bands from 2394 irreducible k-points. The sums over the Fermi surface are at 300 K, without spin–orbit coupling. The plasma frequency is Drude's, unscreened. All electrons are taken to have one mean free path λ, which isn't calculated. Correlations that make electrons heavier are left out."], "structure": {"cell": {"a": 6.019, "b": 5.329, "c": 5.443, "beta": 91.48}, "sites": [["Y", "2e", 0.1557, 0.25, 0.1512], ["Pt", "2e", 0.9519, 0.25, 0.6485], ["Zn", "2e", 0.6111, 0.25, 0.9243], ["Zn", "4f", 0.3219, -0.0064, 0.6558]], "relaxed_in": "r²SCAN", "starting_structure": "a calculated one from the Alexandria database"}, "values": {"plasma_frequency_eV": 4.57, "rms_fermi_velocity_1e5_m_per_s": 6.13, "resistivity_times_mean_free_path_1e-16_ohm_m2": 15.7, "lowest_plasma_frequency_eV": 3.96, "highest_plasma_frequency_eV": 5.09, "resistivity_times_mean_free_path_along_best_axis_1e-16_ohm_m2": 13.5, "resistivity_times_mean_free_path_along_worst_axis_1e-16_ohm_m2": 18.9}, "ground_state": {"method": "r²SCAN", "program": "dft", "energy_above_hull_meV_per_atom": 36, "magnetic_order": "none"}, "notes_on_the_results": {"notes": ["The plasma frequency is 5.09 eV at 2° from [101], 4.58 at 3° from [10−1] and 3.96 along b, with a root mean square of 4.57. On their own k-mesh, these sums have 0.37 states per eV and atom at the Fermi level.", "The resistivity times λ is 13.5 × 10⁻¹⁶ Ω m² at 15° from [101], 15.6 at 9° from [10−1] and 18.9 along b, with a harmonic mean of 15.7."]}, "run_times": {"this_property": ["r²SCAN single point with band energies, 8 runs (10 atoms, 250 k-points): from 10 s (bands at 130 k-points) to 30 s (bands at 1,197 k-points) on 16 vCPUs (AMD EPYC), summing to 2.6 min.", "BoltzTraP2, band interpolation and Boltzmann transport, 4 runs (10 atoms, 5 bands): from 7 s (130 irreducible k-points) to 31 s (2,394 irreducible k-points) on 4 vCPUs (AMD EPYC), summing to 53 s.", "Together these used 45 vCPU-minutes."]}}